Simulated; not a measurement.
{"formula": "KCu2H3Se2O10", "space_group": "C2/m", "property": "electronic permittivity and Born charges", "method": {"name": "HSE06 perturbation theory, with the ions held, on the structure from r²SCAN, in its magnetic order", "program": "dft", "known_error": "In our tests of HSE06 on 15 magnetic insulators, beside four in which it gave no value or didn't finish, the electronic permittivity was typically 6% from the measured one, and no crystal's mean error was much over 10%, except in two compounds of Eu, whose values were 20 and 51% too high, but no tested crystal was molecular or hydrogen-bonded."}, "notes": ["The indices and the reflectance, at normal incidence, hold well below the gap and above the vibrations, and the polarisability is by Clausius and Mossotti's relation. A single permittivity is a mean over directions, and the single index and the reflectance follow from the mean electronic permittivity. The principal indices are listed lowest first, and the birefringence is their spread.", "Tensors have x along a and y in the plane of a and b, and a Born tensor is that of the atom at its site's listed position, with a row for each direction of the field. An element's sites are numbered in the structure's order.", "The remaining notes are on the crystal's structure and ground state.", "r²SCAN can choose the wrong magnetic order, or give one to a crystal that really has none."], "caution": "Some of these results are doubtful; see the notes after them.", "structure": {"cell": {"a": 9.129, "b": 6.422, "c": 7.897, "beta": 117.76}, "sites": [["K", "2a", 0, 0, 0], ["Cu", "4f", 0.25, 0.25, 0.5], ["H", "2c", 0, 0, 0.5], ["H", "4i", 0.197, 0, 0.7066], ["Se", "4i", 0.4229, 0, 0.2119], ["O", "4i", 0.1508, 0, 0.5673], ["O", "4i", 0.3024, 0, 0.9829], ["O", "4i", 0.3134, 0, 0.329], ["O", "8j", 0.0412, 0.2876, 0.2709]], "relaxed_in": "r²SCAN", "starting_structure": "a calculated one from the Materials Cloud three-dimensional crystals database, as copied in the data set Massive Atomic Diversity"}, "values": {"electronic_permittivity": 2.96, "refractive_index": 1.72, "principal_refractive_indices": [1.695, 1.697, 1.767], "birefringence": 0.072, "reflectance_below_the_gap": 0.07, "electronic_polarisability_Å3_per_formula_unit": 19.3, "electronic_permittivity_tensor": [[3.01, 0, 0.12], [0, 2.87, 0], [0.12, 0, 2.99]], "born_charges_e": [{"site": "K", "mean": 1.25, "tensor": [[1.25, 0, 0.01], [0, 1.28, 0], [0.08, 0, 1.21]]}, {"site": "Cu", "mean": 2.18, "tensor": [[2.24, -0.18, 0.17], [-0.13, 2.22, -0.62], [0.12, -0.08, 2.07]]}, {"site": "H1", "mean": 1.12, "tensor": [[2.48, 0, 1.06], [0, 0.32, 0], [0.68, 0, 0.55]]}, {"site": "H2", "mean": 0.54, "tensor": [[0.32, 0, -0.04], [0, 0.32, 0], [0.02, 0, 0.99]]}, {"site": "Se", "mean": 3.5, "tensor": [[3.71, 0, -0.12], [0, 3.31, 0], [0.17, 0, 3.47]]}, {"site": "O1", "mean": -1.48, "tensor": [[-2.02, 0, -0.29], [0, -1.33, 0], [-0.17, 0, -1.08]]}, {"site": "O2", "mean": -1.38, "tensor": [[-1.12, 0, -0.1], [0, -0.92, 0], [-0.18, 0, -2.11]]}, {"site": "O3", "mean": -1.54, "tensor": [[-2.03, 0, 0.64], [0, -1.15, 0], [0.45, 0, -1.44]]}, {"site": "O4", "mean": -1.5, "tensor": [[-1.49, 0.56, -0.4], [0.57, -1.62, 0.38], [-0.4, 0.28, -1.4]]}]}, "ground_state": {"method": "r²SCAN", "program": "dft", "energy_above_hull_meV_per_atom": 0, "magnetic_order": "ferromagnetic", "kind_of_order_is_decided_in_this_method": false}, "notes_on_the_results": {"notes": ["Where the gap without exact exchange is narrow or closed, as it is here, HSE06's electronic permittivity can be far off.", "The structure's stability wasn't tested in HSE06. In r²SCAN a vibration at Γ is imaginary, at 815i cm⁻¹.", "The remaining notes are on the crystal's structure and ground state.", "The magnetic order is undecided, since the lowest states are too close to rank with confidence.", "Without a U, the gap in r²SCAN of a compound with moments on an open d shell can be several times too narrow."]}, "run_times": {"this_property": ["HSE06 single point (18 atoms, 45 k-points, spin-polarised): 50 s on 16 vCPUs (AMD EPYC).", "HSE06 DFPT permittivity and Born charges with their ground state (18 atoms, 45 k-points, further k-points of its own for the field's response, spin-polarised): 4.9 min on 32 vCPUs (AMD EPYC).", "Together these used 2.9 vCPU-hours."]}}